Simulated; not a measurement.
{"film": "amorphous As₂Se₃", "guest": "Cd", "method": "Plane-wave PAW DFT in our DFT code, at Γ, in fixed periodic cells with one added atom of the guest. Many starts were proposed by a learned potential, and r²SCAN found every structure here, with a cutoff of 330 eV, coarse grids and a held total spin. Energies are single points at those structures, with a free spin and the program's search for lower electronic states, in r²SCAN, r²SCAN+rVV10 and PBEsol at 570 eV, and in HSE06 and DD-PBE0 at 510 eV. (The cutoffs are smooth, and the program's warnings quote their upper ends, 10% higher.) Another method may prefer another site, spin or path than r²SCAN's. DD-PBE0 is PBE0 with 1/ε∞ of exact exchange, here 0.13. A full shell with a wide gap was tested for a magnetic state only in r²SCAN. There is no spin–orbit coupling, and no thermal or zero-point term. A cell's highest filled and lowest empty Kohn–Sham levels are given where they lie at the guest, shifted for its images, which can put them outside the gap.", "cells": "The film is modelled by 6 periodic cells, with no surface, which were chosen from 10 for a low energy and a wide gap. First a learned NEP potential quenched them from the melt at a median rate of about 0.5 K/ps under 0.3 GPa, and the learned PET-MAD-S 1.6 annealed those. r²SCAN, in an earlier build of our DFT code, then aged each by keeping whichever of over 100 local disturbances lowered it, and r²SCAN+rVV10 relaxed it to zero stress. This record uses 2 of them.", "check_against_measurements": "We found no measured energy of solution or charge level to check these against. The charges missed their comparison: cells with Cu, Ag or Au are stablest at −1 at mid-gap, while tracers of all three drift as about +1 in the real glass. In HSE06, +1 lies under 0.1 eV higher (4% of the gap or less). The guest's Bader charge is nearly the same at both, so the glass holds the two further electrons. Ten ions' bonds in silica, two silicate glasses and As₂Se₃ were a mean of 3.7% from those in X-ray absorption, and mostly too long, which missed our mark of 3%. The measured ions have compensating charges nearby, which these lack, and six are in a glass of another composition.", "known_errors": "Cells scatter by a median 0.14 eV, and in 10 trials another seed's first search moved the stablest energy by a mean of 0.15 eV (each about 6% of a typical one), and at worst by 0.65 eV. In cells four times as large, 9 energies at charge +1 moved by a mean of 0.02 eV (about 1%), 16 at +2 by 0.10 eV (2%), and 10 at higher charges by 0.25 eV (5%), and at worst by 0.53 eV. About a tenth of charged sites have a potential that is centred away from the guest, and can be further off. VASP's r²SCAN, at the same structures, differed from 21 energies of solution by a mean of 0.04 eV (1.5%). A search twice as hard found a site over 0.1 eV lower for 16 of 81 charges, and ended that much higher for 3. Real films have rarer and deeper sites, and other defects, than a few small cells do, and their density may differ.", "film_alone": {"atoms_in_a_cell": {"As": 42, "Se": 63}, "density_g_per_cm3": 4.47, "r²SCAN_permittivity_at_Γ_as_a_median_of_three_cells": {"static": 10.57, "optical": 7.47}, "gap_at_Γ_eV": {"r²SCAN": 1.52, "r²SCAN+rVV10": 1.5, "PBEsol": 1.23, "HSE06": 2.0, "DD-PBE0": 2.0}, "flaws_summed_over_these_cells": {"As with 4 bonds": 1, "Se with 3 bonds": 2, "Se with 1 bonds": 1}}, "definitions": "An energy of solution is that of moving one atom from its own crystal (hcp Cd, relaxed in each semilocal method on a dense mesh), or from the vacuum, to the lowest site found in a cell. Any electrons go to or from the middle of that method's gap. A real contact sets another Fermi level, and each eV higher adds the charge × 1 eV, so a negative energy needn't mean that the metal dissolves. A charge is the whole cell's, and needn't be the guest's oxidation state. Its images are corrected by Kumagai and Oba's scheme. Charges from 0 to +2 were tried. A learned potential relaxed over 100 starts in a cell, in its voids and its bonds, and at each charge r²SCAN relaxed the lowest few and some others. The guest replaces no atom, so a slow reaction with the film could end lower. A charge has values only if r²SCAN leaves no loose electron, hole or spin in the film in at least half of the cells, though the film's own bonds may take up or give a pair of electrons. A level under 0 or over the gap lies in a band. Two of the film's atoms count as bonded up to 0.33 Å over their covalent radii's sum, unless both are Si, Ge, B or P and they share two or more N, O or C neighbours. A bond is listed as broken or made only if their distance also changes by over 0.5 Å, and a metal's contacts with metals, Si or Ge aren't listed.", "stablest_charge_at_mid-gap": {"r²SCAN": "0", "r²SCAN+rVV10": "0", "PBEsol": "0", "HSE06": "0", "DD-PBE0": "0"}, "its_mean_energy_of_solution_eV": {"from_its_crystal": {"r²SCAN": -1.03, "r²SCAN+rVV10": -1.12, "PBEsol": -0.93}, "from_the_free_atom": {"r²SCAN": -2.1, "r²SCAN+rVV10": -2.45, "PBEsol": -2.12, "HSE06": -1.8, "DD-PBE0": -1.67}}, "mean_charge_levels_over_the_valence_edge_eV": {"r²SCAN": {"+2/0": 0.5}, "r²SCAN+rVV10": {"+2/0": 0.49}, "PBEsol": {"+2/0": 0.48}, "HSE06": {"+2/0": 0.78}, "DD-PBE0": {"+2/0": 0.79}}, "methods_agree_on": {"the_stablest_charge": true, "the_sign_from_its_crystal": true, "the_sign_from_the_free_atom": true}, "by_charge": {"0": {"mean_from_its_crystal_eV": {"r²SCAN": -1.03, "r²SCAN+rVV10": -1.12, "PBEsol": -0.93}, "mean_from_the_free_atom_eV": {"r²SCAN": -2.1, "r²SCAN+rVV10": -2.45, "PBEsol": -2.12, "HSE06": -1.8, "DD-PBE0": -1.67}, "r²SCAN_lowest_sites": {"cell 1": {"from_its_crystal_eV": -0.92, "film's_bonds_changed": {"broken": {"As–Se": 3}, "made": {"As–As": 1}}, "neighbours_Å": "Se 2.60, Se 2.61, Se 2.80, Se 2.91", "guest's_Bader_charge_e": 0.78, "cell's_moment_μB": 0, "atoms_within_3.6_Å_of_the_guest_xyz": "Se 0.11 -0.01 2.59; Se -1.83 -0.61 -1.75; Se 2.60 -0.71 -0.77; Se -0.34 2.82 -0.63; As 1.39 2.79 1.11; Se 0.48 -3.31 -1.30"}, "cell 2": {"from_its_crystal_eV": -1.13, "film's_bonds_changed": {"broken": {"As–Se": 14, "Se–Se": 1}, "made": {"As–Se": 14}}, "neighbours_Å": "Se 2.58, Se 2.60, Se 2.75, Se 3.11", "guest's_Bader_charge_e": 0.79, "cell's_moment_μB": 0, "atoms_within_3.6_Å_of_the_guest_xyz": "Se 1.12 1.18 -1.99; Se -1.50 -1.87 1.01; Se 2.15 -0.06 1.71; Se -1.97 2.40 0.04; As -0.56 -1.34 3.11; As 3.28 0.72 -1.06"}}}, "+2": {"mean_from_its_crystal_eV": {"r²SCAN": -0.5, "r²SCAN+rVV10": -0.59, "PBEsol": -0.67}, "mean_from_the_free_atom_eV": {"r²SCAN": -1.57, "r²SCAN+rVV10": -1.92, "PBEsol": -1.86, "HSE06": -1.36, "DD-PBE0": -1.24}, "r²SCAN_lowest_sites": {"cell 1": {"from_its_crystal_eV": -0.29, "charge_correction_in_that_eV": 0.49, "film's_bonds_changed": "none", "neighbours_Å": "Se 2.62, Se 2.69, Se 2.74, Se 2.83", "guest's_Bader_charge_e": 0.8, "cell's_moment_μB": 0, "atoms_within_3.6_Å_of_the_guest_xyz": "Se -1.93 -0.68 -1.64; Se -0.03 0.04 2.68; Se 2.54 -0.76 -0.69; Se -0.31 2.77 -0.49; As 1.36 2.75 1.32; Se 0.37 -3.39 -1.13"}, "cell 2": {"from_its_crystal_eV": -0.7, "charge_correction_in_that_eV": 0.24, "film's_bonds_changed": {"broken": {"As–Se": 16, "Se–Se": 1}, "made": {"As–Se": 15, "As–As": 1, "Se–Se": 1}}, "neighbours_Å": "Se 2.58, Se 2.63, Se 2.75, Se 3.04", "guest's_Bader_charge_e": 0.82, "cell's_moment_μB": 0, "atoms_within_3.6_Å_of_the_guest_xyz": "Se -1.57 -1.75 1.07; Se 1.25 1.21 -1.97; Se 2.16 0.10 1.71; Se -1.53 2.63 -0.12; As -0.44 -1.25 3.09"}}}}, "charges_with_no_value": {"+1": "In r²SCAN an electron lies in the film, away from the guest, in most or all of the cells."}, "doubts": ["Some of these results are doubtful; see the notes after them."], "notes_on_the_results": {"doubts": ["No lower charge than the stablest was tried.", "At charge 0 in cell 1, the guest binds to or undoes a flaw of the cell's own (As with 4 bonds, Se with 3 bonds), which may hold some of the charge, and may be rarer in a real film.", "At charge 0 in cell 2, the guest binds to or undoes a flaw of the cell's own (Se with 1 bonds, Se with 3 bonds), which may hold some of the charge, and may be rarer in a real film.", "At charge +2 in cell 1, the guest binds to or undoes a flaw of the cell's own (As with 4 bonds), which may hold some of the charge, and may be rarer in a real film.", "At charge +2 in cell 2, the guest binds to or undoes a flaw of the cell's own (Se with 1 bonds, Se with 3 bonds), which may hold some of the charge, and may be rarer in a real film."]}, "run_times": ["the guest's starting places, by geometry alone, 2 runs: 8 to 12 s each on 4 vCPUs (AMD EPYC 9755).", "relaxations with a learned potential, and not DFT, 12 runs (106 atoms): 4 to 19 s each on one shared H100.", "relaxations at each charge, in r²SCAN at the searches' cutoff, in our DFT code, 2 runs (106 atoms): 49 to 58 s each on one H100.", "single points in r²SCAN, then r²SCAN+rVV10, then PBEsol, with the search for lower states, in our DFT code, 6 runs (105 to 106 atoms): 141 to 632 s each on 8 vCPUs (AMD EPYC, AMD EPYC 9755).", "single points in HSE06, then DD-PBE0, with the search for lower states, in our DFT code, 2 runs (105 atoms): 23 to 62 s each on one H200.", "single points in HSE06, then DD-PBE0, with the search for lower states, in our DFT code, 4 runs (106 atoms): 32 to 59 s each on one H100.", "relaxations of the film with the guest taken out, in r²SCAN at the searches' cutoff, in our DFT code, 2 runs (105 atoms): 274 to 317 s each on 4 vCPUs (AMD EPYC 9755).", "relaxations at each charge, in r²SCAN at the searches' cutoff, in our DFT code (106 atoms): 354 s on 4 vCPUs (AMD EPYC 9755).", "single points in r²SCAN, with the search for lower states, in our DFT code (105 atoms): 487 s on 8 vCPUs (AMD EPYC 9755).", "the free atom in r²SCAN, in our DFT code (1 atoms): 21 s on 8 vCPUs (AMD EPYC).", "the free atom in r²SCAN+rVV10, in our DFT code (1 atoms): 33 s on 8 vCPUs (AMD EPYC).", "the free atom in PBEsol, in our DFT code (1 atoms): 8 s on 8 vCPUs (AMD EPYC).", "the free atom in HSE06, in our DFT code (1 atoms): 29 s on 8 vCPUs (AMD EPYC).", "the free atom in DD-PBE0, in our DFT code (1 atoms): 36 s on 8 vCPUs (AMD EPYC 9755).", "the guest's own crystal, relaxed in r²SCAN, in our DFT code (2 atoms): 21 s on 8 vCPUs (AMD EPYC).", "the guest's own crystal, relaxed in r²SCAN+rVV10, in our DFT code (2 atoms): 26 s on 8 vCPUs (AMD EPYC).", "the guest's own crystal, relaxed in PBEsol, in our DFT code (2 atoms): 16 s on 8 vCPUs (AMD EPYC)."]}